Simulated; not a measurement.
{"formula": "FePO4", "space_group": "Cmcm", "property": "vacancy", "of": {"defect": "P vacancy", "charge": 0}, "method": {"name": "r²SCAN+U (U = 2.5 eV on Fe) supercell, relaxed in a fixed cell", "program": "dft", "known_error": ""}, "notes": ["It is in an antiferromagnetic supercell of 96 atoms that repeats every 10.5 Å.", "No start put an electron or a hole on a chosen atom, so a lower state in which one is trapped may have been missed.", "In the compound the chemical potential of P is at most its element's, and wherever it is lower, the vacancy costs less by as much.", "Only the neutral defect was calculated, though in a crystal with a gap a charged one may cost less.", "The remaining notes are on the crystal's structure and ground state.", "In our tests on oxides, the gap in r²SCAN with a U missed measured ones by 0.5 eV on average, and was about as often too wide as too narrow.", "r²SCAN+U can choose the wrong magnetic order, or give one to a crystal that really has none."], "caution": "The crystal's structure or ground state is in some doubt; see the notes after the results.", "values": {"formation_energy_with_its_atom_put_in_its_element_eV": 11.76, "the_same_with_no_atom_moved_eV": 15.96, "element_as": "black P (space group Cmce; measured enthalpies usually start from red P or else from white P, which lies higher)", "change_of_net_moment_muB": 1.0}, "structure": {"cell": {"a": 5.233, "b": 7.805, "c": 6.363}, "sites": [["Fe", "4a", 0, 0, 0], ["P", "4c", 0, 0.3491, 0.25], ["O", "8f", 0, 0.2423, 0.0511], ["O", "8g", 0.2432, 0.4659, 0.25]], "relaxed_in": "r²SCAN+U (U = 2.5 eV on Fe)", "starting_structure": "a calculated one from the Materials Project"}, "ground_state": {"method": "r²SCAN+U", "program": "dft", "energy_above_hull_meV_per_atom": 0, "magnetic_order": "antiferromagnetic"}, "notes_on_the_results": {"notes": ["Relaxing moves the nearest atoms: 4 O by between 0.70 Å inwards and 0.25 Å outwards. That counts only the distance from the site, and the whole move is up to 1.53 Å. The distances that shorten by 0.4 Å or more, to under 3.6 Å, are 2 O–O from 2.52 to 1.34 Å, 1 Fe–O from 3.43 to 2.92 Å, 1 Fe–O from 4.36 to 2.98 Å, 1 O–O from 4.12 to 2.69 Å and 1 O–O from 4.51 to 3.46 Å.", "The crystal's gap in r²SCAN+U is 2.32 eV, and the vacancy leaves 4.0 electrons in it, about 0.4 eV above the valence band, and 1.0 empty states in it, about 1.8 eV above the valence band. Further empty levels lie down to about 0.2 eV under the conduction band.", "A learned potential (PET-OMat) gave DFT its first guess. It also pushed the atoms around this vacancy to look for other minima, and the lowest that it reached in that way led DFT to the form that counts. Such a search can miss a still lower one. Seven further starting structures for DFT had a new bond or two between the vacancy's anions, or one anion moved into the empty site. Those gave no clearly lower form. Also relaxed: the same site from a starting structure with an anion in the empty site, 0.65 eV higher (its largest move is O's 1.44 Å, its shortest new contact is O–O at 1.32 Å and its highest filled level lies about 0.6 eV above the valence band); the same site from a starting structure with bonded anions, 0.82 eV higher (its largest move is O's 0.69 Å, its shortest new contact is O–O at 1.29 Å and its highest filled level lies about 0.7 eV above the valence band); the same site from a starting structure with bonded anions, 1.50 eV higher (its largest move is O's 0.81 Å, its shortest new contact is O–O at 1.26 Å and its highest filled level lies about 1.5 eV above the valence band); the same site from a starting structure with bonded anions, 1.62 eV higher; the same site from a starting structure with bonded anions, 1.78 eV higher; the same site from a starting structure with bonded anions, 2.32 eV higher; the same site from the undistorted crystal, 4.29 eV higher.", "The remaining notes are on the crystal's structure and ground state.", "In rougher runs, whose k-points may differ, another magnetic order lies only 2.6 meV per Fe above the one that is given, and has a gap in r²SCAN+U that is about 0.3 eV narrower."]}, "run_times": {"this_property": ["The learned potential PET-OMat, relaxations of a supercell with a vacancy (95 atoms, 1 defect position): 1.7 min on 16 vCPUs (AMD EPYC).", "r²SCAN+U relaxation in a fixed cell, 10 runs (8 k-points, spin-polarised): from 86 s (96 atoms, 5 steps) to 3.9 min (95 atoms, 14 steps) on 16 vCPUs, summing to 24 min.", "r²SCAN+U single point, 2 runs (12 atoms, spin-polarised): 12 s (64 k-points) and 16 s (128 k-points) on 4 vCPUs (AMD EPYC).", "r²SCAN+U single point, 3 runs (95 atoms, spin-polarised): from 52 s (8 k-points) to 97 s (16 k-points) on 16 vCPUs (AMD EPYC), summing to 3.9 min.", "Together these used 7.8 vCPU-hours.", "Its runs, timed or not, include those on the perfect crystal, but not any shared ones behind its element's energy."]}}